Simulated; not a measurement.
{"formula": "RbLaF4", "space_group": "Pnma", "property": "effective masses", "method": {"name": "r²SCAN without spin–orbit coupling or phonons, as the bare bands' conductivity masses, averaged over each edge's carriers at 300 K", "program": "The DFT code and BoltzTraP2 26.3.1"}, "notes": ["A carrier's mass is the harmonic mean over directions.", "The distance to the next band is the least at one k-point, among the states within 0.1 eV of the edge.", "A density-of-states mass gives the effective density of states at 300 K, and can lie under the conductivity mass where a band isn't parabolic.", "Values are capped at 50 mₑ. A heavier mass is only rough, and the interpolation's noise can make it far too light.", "Coordinates of k are in the reciprocal axes of the conventional cell.", "The remaining notes are on the crystal's structure and ground state.", "The gap of a halide in r²SCAN is typically 25 to 35% too narrow, by our tests."], "caution": "Some of these results are doubtful; see the notes after them.", "structure": {"cell": {"a": 6.466, "b": 3.858, "c": 16.136}, "sites": [["Rb", "4c", 0.2237, 0.25, 0.2009], ["La", "4c", 0.2519, 0.25, 0.9413], ["F", "4c", 0.0957, 0.25, 0.8108], ["F", "4c", 0.1085, 0.25, 0.3692], ["F", "4c", 0.1344, 0.25, 0.5375], ["F", "4c", 0.4997, 0.25, 0.4436]], "relaxed_in": "r²SCAN", "starting_structure": "a measured one from the Crystallography Open Database"}, "values": {"electron_mass_mₑ": "over 50", "electron_masses_by_direction_mₑ": {"along b": 26, "along a": "over 50", "along c": "over 50"}, "electron_density_of_states_mass_mₑ": 36, "effective_density_of_conduction_states_at_300_K_per_cm3": 5.4e+21, "conduction_bottom_at": "zone-boundary point k = (0, 0.5, 0)", "distance_to_the_next_conduction_band_eV": 0.0, "hole_mass_mₑ": 17, "hole_masses_by_direction_mₑ": {"along b": 11, "along a": 16, "along c": 34}, "hole_density_of_states_mass_mₑ": 22, "effective_density_of_valence_states_at_300_K_per_cm3": 2.6e+21, "valence_top_at": "near k = (0.4, 0.43, 0)", "distance_to_the_next_valence_band_eV": 0.0}, "ground_state": {"method": "r²SCAN", "program": "dft", "energy_above_hull_meV_per_atom": 0, "magnetic_order": "none"}, "notes_on_the_results": {"notes": ["Electrons, whose edge lies at the zone-boundary point k = (0, 0.5, 0): 25.7 mₑ along b, 130 along a and over 3800 along c, with a harmonic mean of 64. Their density-of-states mass, with all bands and valleys, is 35.9 mₑ. Four bands meet at the edge.", "HSE06 puts the conduction bottom at Γ, so the electrons' masses may differ from these."], "on_the_method": {"known_error": "We have no test on bands as narrow as its electrons' and holes', whose masses depend strongly on the functional, and whose real carriers often hop as small polarons."}}, "run_times": {"this_property": ["r²SCAN single point with band energies, 5 runs (24 atoms, 24 k-points): from 8 s (bands at 26 k-points) to 40 s (bands at 320 k-points) on 16 vCPUs (AMD EPYC), summing to 1.9 min.", "r²SCAN single point with band energies (24 atoms, 24 k-points, bands at 2 k-points): 11 s on 4 vCPUs (AMD EPYC).", "BoltzTraP2, band interpolation and Boltzmann transport (24 atoms, 42 bands, 211 irreducible k-points): 14 s on 4 vCPUs (AMD EPYC).", "Together these used 33 vCPU-minutes."]}}